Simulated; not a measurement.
{"formula": "NiAuSn", "space_group": "Pnma", "property": "relaxed structure and formation energy", "method": {"name": "r²SCAN", "program": "dft", "known_error": "On alloys and other crystals with few anions or none in our tests, it missed measured formation enthalpies by 0.05 eV per atom and volumes by 1.5% on average. Its competing phases and elements may have used any of our builds. Put on one zero, their energies agreed within 0.13 meV per atom in nine of ten, but about one magnetic run in fifty ended in another state."}, "notes": ["A learned potential took the relaxation's first steps, and DFT finished it. No distortion of lower symmetry was looked for, except any that an order of spins or orbitals brings, so the crystal may be unstable against one.", "The values with spin–orbit coupling rest on a further run, with no atom moved. All the others leave it out.", "The hull is built from a list of measured and predicted phases of these elements, in the same method. Most of those were relaxed by a learned potential and then loosely by DFT, which in a few left the potential's cell as it was.", "In our tests the cohesive energies of 22 transition metals missed by 0.4 eV per atom on average, and a compound carries its elements' errors in proportion.", "The states at the Fermi level are averaged over about 0.1 eV.", "The formation energy is relative to ferromagnetic fcc Ni, fcc Au and grey Sn.", "Our list of phases has no other structure of this formula, so none was compared.", "r²SCAN puts grey tin, the reference for Sn, about 0.1 eV per atom too far below white tin, the metal (against the real difference in Mehl et al., arXiv:2010.07168). So a metal's formation energy can be about 0.1 eV too high for each Sn atom, as our fit to measured intermetallics also finds, with a wide scatter. That changes its energy above the hull only where elemental Sn is a competing phase."], "structure": {"cell": {"a": 8.438, "b": 4.083, "c": 6.123}, "sites": [["Ni", "4c", 0.1062, 0.25, 0.0049], ["Au", "4c", 0.3866, 0.25, 0.7981], ["Sn", "4c", 0.3556, 0.25, 0.2503]], "relaxed_in": "r²SCAN", "before_relaxation": {"source": "a calculated one from the Alexandria database", "space_group": "Pnma", "cell": {"a": 8.566, "b": 4.101, "c": 6.219}, "sites": [["Ni", "4c", 0.1044, 0.25, 0.0066], ["Au", "4c", 0.3879, 0.25, 0.8029], ["Sn", "4c", 0.3537, 0.25, 0.2515]]}}, "values": {"formation_energy_eV_per_atom": -0.15, "energy_above_hull_meV_per_atom": 6, "cohesive_energy_eV_per_atom": 3.93, "band_gap_eV": 0.0, "states_at_fermi_level_per_eV_per_atom": 0.43, "unenhanced_sommerfeld_coefficient_mJ_per_K2_per_mol_of_atoms": 1.0, "density_g_per_cm3": 11.79, "volume_Å3_per_atom": 17.58, "magnetic_order": "none", "formation_energy_with_spin_orbit_eV_per_atom": -0.153, "band_gap_with_spin_orbit_eV": 0.0, "states_at_fermi_level_with_spin_orbit_per_eV_per_atom": 0.43, "dimensions_of_bonding": 3, "is_polar": false, "nearest_neighbours_Å": {"Ni–Sn": 2.59, "Ni–Au": 2.62}, "neighbours": {"Ni": "4 Sn at 2.59 Å, 4 Au (1 at 2.62, 1 at 2.68 and 2 at 2.72 Å) and 2 Ni at 2.72 Å", "Au": "4 Ni (1 at 2.62, 1 at 2.68 and 2 at 2.72 Å) and 5 Sn (1 at 2.78, 2 at 2.90 and 2 at 3.00 Å)", "Sn": "4 Ni at 2.59 Å and 5 Au (1 at 2.78, 2 at 2.90 and 2 at 3.00 Å)"}, "shortest_distances_of_other_pairs_Å": {"Au–Au": 3.73}, "lowest_mixture_of_other_formulas": [{"formula": "Ni6Sn5", "space_group": "C2/c", "share_of_atoms": 0.524, "formation_energy_eV_per_atom": -0.226, "structure_is_from": "our own calculations"}, {"formula": "Au", "share_of_atoms": 0.286}, {"formula": "NiAuSn2", "space_group": "P-3m1", "share_of_atoms": 0.191, "formation_energy_eV_per_atom": -0.196, "structure_is_from": "the Materials Project"}], "energy_above_that_mixture_meV_per_atom": 6}, "notes_on_the_results": {"notes": ["The relaxed crystal is itself among the listed phases, one from Alexandria.", "No lower state came from starting with parallel or opposed spins."]}, "run_times": {"relaxation_and_ground_state": ["The learned potential PET-OMat, first guess at the structure, which DFT may not use (12 atoms): 14 s on 4 vCPUs (AMD EPYC).", "r²SCAN single point, 11 runs: from 10 s (12 atoms, 54 k-points, spin-polarised) to 2.2 min (24 atoms, 72 k-points, spin-polarised, light settings) on 4 vCPUs, summing to 8.7 min.", "r²SCAN relaxation (12 atoms, 200 k-points, 5 steps): 56 s on 4 vCPUs (Intel Xeon Platinum 8488C).", "r²SCAN single point with band energies (12 atoms, 210 k-points, bands at 197 k-points): 25 s on 4 vCPUs (AMD EPYC 9R45).", "r²SCAN single point with density of states (12 atoms, 108 k-points, 864-point k-mesh for the density of states): 80 s on 4 vCPUs (Intel Xeon Platinum 8259CL).", "r²SCAN+SOC single point with density of states (12 atoms, 108 k-points, 864-point k-mesh for the density of states): 4 s on one H100 GPU.", "Together these used 46 vCPU-minutes and 4 s of an H100."]}}